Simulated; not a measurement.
{"formula": "NdPaN2Se", "space_group": "I4mm", "property": "refractive index and optical absorption", "method": {"name": "r²SCAN by independent particles, moved to HSE06's gap, without excitons, local fields, phonons or spin–orbit coupling", "program": "our DFT code", "known_error": "We have no test with 4f electrons held in the core, and in our tests on 54 other crystals with direct gaps over 1.2 eV, it missed the refractive index measured below the gap by 3% on average."}, "notes": ["The onsets share the error of HSE06's gap. In our three tests on gaps that end in an empty f level, HSE06 without spin–orbit coupling lay 0 to 1.1 eV above the measured optical gap.", "The remaining notes are on the crystal's structure and ground state.", "Few compounds of Pa have been made, so a missing competing phase is likelier than usual.", "Nd is calculated as trivalent, with its 4f electrons held in the core, so their moment and levels are left out. Its PAW file is pslibrary's, regenerated with an added f projector that was set by agreement with VASP.", "The gap in r²SCAN is typically 20 to 30% too narrow, by our tests.", "With spin–orbit coupling a gap in r²SCAN is usually too narrow, so it needn't be nearer the real one than the gap without.", "The ground state's values with spin–orbit coupling are our DFT code's without it, plus the changes that VASP finds in r²SCAN, since our DFT code can't add it with our PAW files that hold 4f electrons in the core."], "caution": "Some of these results are doubtful; see the notes after them.", "structure": {"cell": {"a": 3.932, "c": 12.424}, "sites": [["Nd", "2a", 0, 0, 0], ["Pa", "2a", 0, 0, 0.3147], ["N", "4b", 0, 0.5, 0.3905], ["Se", "2a", 0, 0, 0.6526]], "relaxed_in": "r²SCAN", "starting_structure": "a calculated one from the Alexandria database"}, "values": {"refractive_index_at_long_wavelengths": 2.86, "electronic_permittivity": 8.18, "refractive_index_at_589_nm": 3.14, "refractive_index_at_589_nm_by_polarisation": {"across c": 3.23, "along c": 2.94}, "birefringence_at_long_wavelengths": 0.221, "birefringence_at_589_nm": 0.29, "abbe_number": null, "onset_of_direct_absorption_at_1_per_μm_eV": 2.63, "onset_above_band_gap_eV": 0.19, "onset_of_direct_absorption_at_10_per_μm_eV": 3.03, "direct_absorption_at_589_nm_per_μm": 0, "efficiency_of_an_ideal_solar_cell_0.5_μm_thick_by_direct_absorption_percent": 9.3}, "ground_state": {"method": "r²SCAN", "program": "our DFT code", "energy_above_hull_meV_per_atom": 45, "magnetic_order_without_4f_moments": "none"}, "notes_on_the_results": {"notes": ["Every transition is moved up by 0.64 eV, which makes the least direct gap 2.56 eV, as in HSE06. The band gap in HSE06 is 2.44 eV, and without phonons nothing is absorbed between the two.", "The transition across r²SCAN's least direct gap, at Γ, is weak: its Kane energy 2|p|²/m is 0.53 eV, as a mean over polarisations (0.79 across c and 0.00 along c). That is summed over the 2 transitions within about 0.03 eV of the lowest. The first transition at that point whose mean Kane energy is 1 eV or more lies 0.49 eV higher.", "Some polarisation reaches 1 per μm at 2.60 eV, and at 2.92 eV all of them do, a spread of 0.32 eV. By axis, it is first reached at 2.60 eV across c and 2.92 eV along c.", "Up to 10 eV, the mean ε₂, smoothed by 0.1 eV, has peaks of 12 at 3.8 eV, 11 at 4.5 eV, 8.5 at 6.3 eV and 7.0 at 8.6 eV.", "The mean index rises by 0.3289 from 656 to 486 nm, for an Abbe number of 6.5, which doesn't count, since the crystal absorbs at or near those wavelengths.", "Sunlight (AM1.5G) offers 6.9 mA/cm² above the band gap of 2.44 eV, of which a film 500 nm thick on a mirror, with no reflection at its front, absorbs 4.7 by direct transitions. With only the radiative loss of a perfect absorber with that gap, a film's efficiency would be 9.3%.", "If p, d or f levels of Pa form a band edge, spin–orbit coupling mixes them, which can brighten a weak or forbidden transition, though not one that parity forbids, and can shrink the spread between polarisations. The 4f electrons of Nd are held in the core, so every transition from or to them is missing, and the real crystal can absorb light below these onsets. r²SCAN misplaces the f levels of Pa, so the transitions from or to them are unreliable.", "Spin–orbit coupling, which is left out, narrows the least direct gap by an estimated 0.22 eV, and may move the onsets by as much.", "The remaining notes are on the crystal's structure and ground state.", "The crystal lies 45 meV per atom above another structure of this formula, one from our own calculations in space group P2/m.", "The ground state's band edges weren't searched for again with spin–orbit coupling, so its gap with that may be too wide."]}, "run_times": {"this_property": ["Our DFT code, HSE06 single point with band energies (5 atoms, 147 k-points, bands at 4 k-points): 10 min on 16 vCPUs (Intel Xeon).", "Our DFT code, r²SCAN single point with independent-particle optics (5 atoms, 200 k-points, 100-point k-mesh for the optics, 62 bands, k·p interpolation between the k-points): 29 s on 4 vCPUs (Intel Xeon).", "Our DFT code, r²SCAN single point with independent-particle optics (5 atoms, 200 k-points, 1 k-point for the optics, 26 empty bands): 11 s on 4 vCPUs (Intel Xeon).", "Together these used 2.8 vCPU-hours."]}}